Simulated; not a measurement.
{"formula": "Cs4OCl2", "space_group": "C2/m", "property": "effective masses", "method": {"name": "r²SCAN+rVV10 without spin–orbit coupling or phonons, as the bare bands' conductivity masses, averaged over each edge's carriers at 300 K", "program": "The DFT code and BoltzTraP2 26.3.1", "known_error": "We have no test on bands as narrow as its holes', whose masses depend strongly on the functional, and whose real carriers often hop as small polarons, while in our tests the electrons' masses of 12 semiconductors were 8% off HSE06's."}, "notes": ["A carrier's mass is the harmonic mean over directions.", "The distance to the next band is the least at one k-point, among the states within 0.1 eV of the edge.", "Values are capped at 50 mₑ. A heavier mass is only rough, and the interpolation's noise can make it far too light.", "Coordinates of k are in the reciprocal axes of the conventional cell.", "The remaining notes are on the crystal's structure and ground state.", "The gap in r²SCAN+rVV10 is typically 20 to 30% too narrow, by our tests."], "structure": {"cell": {"a": 13.269, "b": 4.405, "c": 9.092, "beta": 114.3}, "sites": [["Cs", "4i", 0.0601, 0, 0.3374], ["Cs", "4i", 0.349, 0, 0.9495], ["O", "2a", 0, 0, 0], ["Cl", "4i", 0.3411, 0, 0.3342]], "relaxed_in": "r²SCAN+rVV10", "starting_structure": "a calculated one from the Alexandria database"}, "values": {"electron_mass_mₑ": 0.45, "electron_masses_by_direction_mₑ": {"along b": 0.41, "at 15° from [10−1]": 0.42, "at 8° from [101]": 0.53}, "electron_density_of_states_mass_mₑ": 0.44, "effective_density_of_conduction_states_at_300_K_per_cm3": 7.3e+18, "conduction_bottom_at": "Γ", "distance_to_the_next_conduction_band_eV": 0.62, "hole_mass_mₑ": 4.7, "hole_masses_by_direction_mₑ": {"along b": 1.8, "along a": 14, "normal to the ab plane": "over 50"}, "hole_density_of_states_mass_mₑ": 10, "effective_density_of_valence_states_at_300_K_per_cm3": 8.4e+20, "valence_top_at": "zone-boundary point k = (0.5, 0.5, 0)", "distance_to_the_next_valence_band_eV": 0.03}, "ground_state": {"method": "r²SCAN+rVV10", "program": "dft", "energy_above_hull_meV_per_atom": 29, "magnetic_order": "none"}, "notes_on_the_results": {"notes": ["Holes, whose edge lies at the zone-boundary point k = (0.5, 0.5, 0): 1.79 mₑ along b, 14.5 along a and 200 normal to the ab plane, with a harmonic mean of 4.75. Their density-of-states mass, with all bands and valleys, is 10.4 mₑ. At the edge's own wavevector, the next band lies 0.13 eV lower. Among the states within 0.1 eV of the edge, that vertical distance falls to about 0.03 eV."]}, "run_times": {"this_property": ["r²SCAN+rVV10 single point with band energies, 2 runs (7 atoms, 45 k-points): 13 s (bands at 35 k-points) and 17 s (bands at 69 k-points) on 4 vCPUs (Intel Xeon).", "r²SCAN+rVV10 single point with band energies, 4 runs (7 atoms, 45 k-points): from 7 s (bands at 295 k-points) to 15 s (bands at 261 k-points) on 16 vCPUs (Intel Xeon), summing to 44 s.", "BoltzTraP2, band interpolation and Boltzmann transport (7 atoms, 4 bands, 620 irreducible k-points): 23 s on 4 vCPUs (AMD EPYC).", "Together these used 15 vCPU-minutes."]}}